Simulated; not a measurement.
{"formula": "P2H", "space_group": "C2/m", "property": "relaxed structure and formation energy", "method": {"name": "r²SCAN+rVV10", "program": "dft", "known_error": "On molecular and organic crystals with hydrogen in our tests, none with a Hubbard U, it put 14 formation energies 0.1 eV per atom below their measured enthalpies, and made volumes 5% too small, on average. Its competing phases and elements may have used any of our builds. Put on one zero, their energies agreed within 0.13 meV per atom in nine of ten, but about one magnetic run in fifty ended in another state."}, "notes": ["A learned potential took the relaxation's first steps, and DFT finished it. No distortion of lower symmetry was looked for, except any that an order of spins or orbitals brings, so the crystal may be unstable against one.", "The hull is built from a list of measured and predicted phases of these elements, in the same method. Most of those were relaxed by a learned potential and then loosely by DFT, which in a few left the potential's cell as it was.", "The formation energy leaves out zero-point energy, which matters with so much hydrogen.", "A label such as P1 counts that element's sites, in the structure's order.", "The formation energy is relative to black P (measured enthalpies usually start from red P or else from white P, which lies higher) and H₂ molecules.", "Our list of phases has no other structure of this formula, so none was compared.", "The gap in r²SCAN+rVV10 is typically 20 to 30% too narrow, by our tests."], "structure": {"cell": {"a": 13.233, "b": 3.298, "c": 4.792, "beta": 104.53}, "sites": [["P", "4i", 0.0741, 0, 0.4316], ["P", "4i", 0.3399, 0, 0.301], ["H", "4i", 0.3919, 0, 0.074]], "relaxed_in": "r²SCAN+rVV10", "before_relaxation": {"source": "a calculated one from the Alexandria database", "space_group": "C2/m", "cell": {"a": 13.698, "b": 3.305, "c": 5.153, "beta": 104.6}, "sites": [["P", "4i", 0.0724, 0, 0.4395], ["P", "4i", 0.3447, 0, 0.3077], ["H", "4i", 0.3967, 0, 0.0982]]}}, "values": {"formation_energy_eV_per_atom": -0.002, "energy_above_hull_meV_per_atom": 12, "cohesive_energy_eV_per_atom": 3.14, "band_gap_eV": 1.77, "gap_is_direct": false, "least_direct_gap_eV": 1.92, "density_g_per_cm3": 2.07, "volume_Å3_per_atom": 16.87, "magnetic_order": "none", "dimensions_of_bonding": 1, "is_polar": false, "nearest_neighbours_Å": {"P–H": 1.43, "P–P": 2.22}, "neighbours": {"P1": "3 P at 2.22 Å", "P2": "1 H at 1.43 Å and 2 P at 2.22 Å (P–P–P 96°)", "H": "1 P at 1.43 Å"}, "lowest_mixture_of_other_formulas": [{"formula": "P15H", "space_group": "P-1", "share_of_atoms": 0.606, "formation_energy_eV_per_atom": -0.005, "structure_is_by_analogy": true}, {"formula": "PH3", "space_group": "Pnma", "share_of_atoms": 0.394, "formation_energy_eV_per_atom": -0.027, "structure_is_from": "our own calculations"}], "energy_above_that_mixture_meV_per_atom": 12}, "measured": ["Measured on (H2P4)3 (phase not stated): density 1.83 g/cm³ (292 K).", "Measured on P4H2 (phase not stated): formation enthalpy 28.84 kJ/mol (298 K)."], "notes_on_the_results": {"notes": ["The strongest bonds, judged by their lengths, form chains, and the shortest contact between those is P–H at 3.06 Å. Between atoms other than H it is P–P at 3.64 Å.", "No moments survive from a start with parallel spins.", "The band gap is indirect, from the zone-boundary point k = (1, 0, 0) to a point near k = (0.58, 0, 0.05). At their nearest, the two edges' k-points lie 0.20 Å⁻¹ apart. The least direct gap lies at a point near k = (0.92, 0, 0.01). Here k is in the reciprocal axes of the conventional cell."]}, "run_times": {"relaxation_and_ground_state": ["The learned potential PET-MAD, first guess at the structure, which DFT may not use (6 atoms): 17 s on 4 vCPUs (AMD EPYC).", "r²SCAN+rVV10 single point (6 atoms, 100 k-points, spin-polarised): 4 s on 4 vCPUs (AMD EPYC 9R45).", "r²SCAN+rVV10 relaxation, 2 runs (6 atoms): 7 s (100 k-points, 11 steps) and 7 s (405 k-points, 5 steps) on 4 vCPUs.", "r²SCAN+rVV10 single point with band energies, 4 runs (6 atoms, 120 k-points): from 3 s (bands at 6 k-points) to 9 s (bands at 184 k-points) on 4 vCPUs (Intel Xeon 6975P-C), summing to 22 s.", "Together these used 3.8 vCPU-minutes."]}}